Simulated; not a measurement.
{"formula": "CaZrGeO5", "space_group": "P-1", "property": "point defect", "of": {"defect": "Nb on Zr's site", "site": ["Zr", "1a", 0, 0, 0]}, "method": {"name": "r²SCAN supercell at one k-point, searched from several starting structures in PBEsol, relaxed in VASP, given its energies by single points in our DFT code, corrected for its size, and set against HSE06's band edges", "program": "VASP 6.6.1 for the supercells' structures, with our DFT code for their energies, our DFT code for the band edges and the permittivity, and pydefect 0.10.1 for the correction", "known_error": "Twenty donors' levels were 0.15 eV from measured ones on average, but the seven deeper than 0.1 eV were 0.4 off and the worst 1.4; formation energies were 0.5 eV off for Schottky and Frenkel pairs, nearly all in halides, and a like calculation of neutral oxygen vacancies was 0.8 eV off. All those tests but the oxygen vacancies' had VASP's energies for the supercells, and not our DFT code's. The cells weren't relaxed again in our DFT code, which would usually change the energies only slightly. A capture's relaxation and emission peak are more sensitive to that."}, "notes": ["Where Nb has a partly filled d or f shell, its levels are less sure, since r²SCAN misplaces such a shell.", "The remaining notes are on the crystal's structure and ground state.", "The gap in r²SCAN is typically 20 to 30% too narrow, by our tests."], "caution": "Some of these results are doubtful; see the notes after them.", "structure": {"cell": {"a": 5.579, "b": 5.79, "c": 7.469, "alpha": 104.42, "beta": 101.78, "gamma": 107.29}, "sites": [["Ca", "2i", 0.3462, 0.6811, 0.2052], ["Zr", "1a", 0, 0, 0], ["Zr", "1b", 0, 0, 0.5], ["Ge", "2i", 0.3148, 0.6747, 0.7508], ["O", "2i", 0.0734, 0.6627, 0.8728], ["O", "2i", 0.1028, 0.9303, 0.2509], ["O", "2i", 0.2829, 0.3748, 0.6045], ["O", "2i", 0.3112, 0.891, 0.6251], ["O", "2i", 0.3975, 0.2459, 0.0567]], "relaxed_in": "r²SCAN", "starting_structure": "a calculated one from the Materials Project"}, "values": {"host_band_gap_eV": 5.67, "stable_charges": null, "transition_levels": [{"charges": "+1/0", "above_valence_band_eV": 4.2, "below_conduction_band_eV": 1.47}, {"charges": "0/-1", "above_valence_band_eV": null, "below_conduction_band_eV": null}, {"charges": "-1/-2", "above_valence_band_eV": null, "below_conduction_band_eV": null}, {"charges": "-2/-3", "above_valence_band_eV": 5.01, "below_conduction_band_eV": 0.66}], "formation_energy_with_fermi_level_at_valence_band_top_eV": {"+1": -3.42, "0": 0.77, "-1": null, "-2": 10.52, "-3": 15.53}, "formation_energy_with_fermi_level_in_mid_gap_eV": -0.59, "growth_for_these_energies": {"favours_the_defect": "most", "chemical_potentials_from_elements_at_0_K_eV": {"Nb": -3.53, "Zr": -5.62}, "in_equilibrium_with": ["the phases into which the crystal would decompose, in its place", "elemental Ge", "solid ZrO₂ from the Materials Project", "solid CaGeO₃ from the Materials Project", "solid CaGe₂O₅ from the Materials Project", "solid CaNb₂O₆ from the Materials Project"]}, "unpaired_electrons": {"+1": 0, "0": 1, "-1": 0, "-2": 1, "-3": 0}, "capture_of_a_carrier": {"charge_before": 0, "captures": "hole", "zero_phonon_line_eV": 4.2, "relaxation_energy_eV": 1.07, "mean_phonon_energy_meV": 79, "huang_rhys_factor": 13.5, "classical_barrier_to_nonradiative_capture_eV": 2.3, "emission_peak_if_radiative_eV": 3.13, "emission_width_at_300_K_eV": 0.72}}, "ground_state": {"method": "r²SCAN", "program": "our DFT code", "energy_above_hull_meV_per_atom": 10, "magnetic_order": "none"}, "notes_on_the_results": {"notes": ["Charges from +1 to −3 were calculated, in a supercell of 80 atoms whose images lie 10.5 Å apart. There, at one mean-value k-point, away from Γ, VASP relaxed 25 defect structures with PBEsol, and then, with r²SCAN, the best at each charge that the defect held. A relaxation stops, often at its first step in the second functional, once it is predicted to gain under 4 meV more in the first or 8 meV in the second, and that gain is counted. One that runs out of steps may have up to 50 meV left. The size correction (after Kumagai and Oba) uses a static permittivity of 13 to 20 by axis. Of two sites it is on the one that is lowest at a charge of +1, by 0.06 eV in PBEsol. Its other charges were started only there, and on another site its levels may differ.", "Aligned by the mean electrostatic potential, HSE06's valence-band top lies 0.77 eV below r²SCAN's, and its conduction-band bottom 0.36 eV above r²SCAN's, whose gap is 4.54 eV with the supercell's settings. Unless it is said below, a deep level stays put while those edges move, so its depth changes by that edge's shift.", "The formation energies and levels are from single points in our DFT code with r²SCAN, at the same k-point, on the structures that VASP relaxed: the perfect cell's and the defect's at charges of +1, 0, −1, −2 and −3. The elements' energies are our DFT code's too, as the chemical potentials are. The structures, the spins, the orbitals that decide which states count and the relaxation that follows a capture are VASP's. So are r²SCAN's own gap and band edges above, and the energy by which the perfect crystal traps a carrier, which therefore compares only roughly with the energies here.", "At a charge of +1, it has 6 O at 1.93 to 2.07 Å, where Zr had 6 O at 2.02 to 2.14 Å. At a charge of 0, with one unpaired electron and 86% of the atoms' spin on one Nb, it has 6 O at 1.96 to 2.17 Å, where Zr had 6 O at 2.02 to 2.14 Å. At a charge of −2, with one unpaired electron and 87% of the atoms' spin on one Nb, it has 6 O at 2.00 to 2.24 Å, where Zr had 6 O at 2.02 to 2.14 Å, and lies 0.3 Å off the site, and one O atom has moved 1.8 Å off its site. At a charge of −3, it has 6 O at 1.82 to 2.22 Å, where Zr had 6 O at 2.02 to 2.14 Å, and lies 0.4 Å off the site, and one O atom has moved 1.9 Å off its site.", "These energies put the crystal 10 meV per atom above its competing phases of other formulas, which is within the functional's error, so it is taken as level with them, which narrows the chemical potentials' range or fixes them.", "At a charge of 0 the defect can capture a hole from the valence-band top, which frees 4.20 eV. The atoms then move, by 1.7 amu^½ Å in mass-weighted distance, and give 1.07 eV to phonons, so the emission peaks at 3.13 eV. Of that relaxation, 0.40 eV is the correction for the cell's size, mostly for the ions' polarisation beyond it. The motion and its forces are only those within the cell. By the forces that set off that motion, the phonons' mean energy is 79 meV, and so the Huang–Rhys factor is 13. That makes the band 0.68 eV wide at half its height in the cold, and 0.72 eV at 300 K. The two states' parabolas cross 2.3 eV up, which is the classical barrier to capture without light. Any error in HSE06's gap passes into these energies. Stiff modes rule the phonons' mean energy, so the Huang–Rhys factor is a lower bound. This isn't the light of a transition within Nb's own d or f shells, which wasn't calculated. The hole is taken from its band's edge, though by this method it first traps itself in this crystal, by 1.11 eV, which would lower the zero-phonon line by as much. In our tests in GaN, this method's emission peaks were 0.15 to 0.9 eV too low.", "The closed shell at a charge of −1 came out unstable beside a stable open one, from whose structure it wasn't started. So a lower form or spin of it may have been missed, and its energy and levels aren't settled.", "These numbers aren't settled, and are only for information. The charges that came out stable are +1, 0, −2 and −3. With the Fermi level at the valence-band top, the formation energy came out at 6.10 eV at a charge of −1. Counted from the valence-band top, the runs put the level (0/−2) at 4.87 eV.", "O₂ is taken as no richer than at 1000 K and 1 bar, and all else is at 0 K. With the Fermi level less than 3.42 eV above the valence-band top, or less than 0.49 eV below the conduction-band bottom, its energy is below zero, so it would form until it had pushed the Fermi level back.", "Its structure at a charge of −1 isn't described here, and may differ by bonds that are broken or made. Each charge's spin was chosen at a k-point that splits degenerate levels, and in PBEsol unless another came close there, so a higher one may be the true one. Only the nearest neighbours are listed, so longer bonds may be left out. HSE06 often makes so wide a gap too narrow, by a few tenths of an eV or, in the widest, by over 2 eV, so levels may lie further from one edge or both than is given, and one just inside the true gap may be missed. The edges' error also passes into the formation energies of charged states, and of those with a shallow or localised carrier."]}, "run_times": {"this_property": ["Our DFT code, r²SCAN single point, 7 runs: from 13 s (16 atoms, 48 k-points) to 1.8 min (80 atoms, 1 k-point, spin-polarised) on 4 vCPUs, summing to 7.6 min.", "Our DFT code, HSE06 single point with band energies (16 atoms, 36 k-points, bands at 2 k-points): 76 s on 16 vCPUs (AMD EPYC).", "Our DFT code, r²SCAN single point with band energies (16 atoms, 120 k-points, bands at 4 k-points): 9 s on 16 vCPUs (AMD EPYC).", "Our DFT code, r²SCAN DFPT Γ-point phonons, permittivity and Born charges with their ground state (16 atoms, 48 k-points, further k-points of its own for the field's response): 41 s on 16 vCPUs (AMD EPYC).", "pydefect, finite-size charge corrections, 28 runs: 2 to 3 s each on 4 vCPUs (AMD EPYC), summing to 70 s.", "Its runs, timed or not, include those on the perfect crystal, and any on an element, but not those behind its hull of competing phases."]}}